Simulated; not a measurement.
{"formula": "Y3Zn3Al2", "space_group": "Cmcm", "property": "surface energy and work function", "of": {"face": "(0 1 0)", "termination": "2 Y, with 2 Zn at 0.27 Å beneath it as cut"}, "method": {"name": "r²SCAN on a slab", "program": "dft", "known_error": "In our r²SCAN tests on four faces of Fe and Ni, work functions were 0.25 to 1.0 eV too low, and Fe's mean surface energy matched measurement; other magnets' are untested."}, "notes": ["The slab was started in the crystal's magnetic order, and no other was tried at the face.", "The surface stress is rough: in our test on one face of a metal, it went from 0.8 to 1.9 N/m with the mesh and the thickness.", "The cut breaks 15.9 Y–Y (3.72 to 3.75 Å), 15.9 Y–Zn (3.16 to 3.21 Å), 6.4 Y–Al (3.17 Å) and 3.2 Zn–Zn (2.59 Å) bonds per nm², for the two new faces together.", "The slab is bare and stoichiometric. A learned potential (PET-OMat) chose its cut and starting positions, from which r²SCAN relaxed it. A reconstruction may have been missed, and no other thickness was tried."], "caution": "The crystal's structure or ground state is in some doubt; see the notes after the results.", "values": {"surface_energy_J_per_m2": 1.03, "work_function_eV": 3.15, "tensile_surface_stress_averaged_over_directions_N_per_m": 0.0, "outer_atoms_move_out_from_slab_middle_A": {"Y": -0.21}}, "structure": {"cell": {"a": 4.353, "b": 10.776, "c": 14.467}, "sites": [["Y", "4c", 0, 0.13, 0.25], ["Y", "8f", 0, 0.4154, 0.1119], ["Zn", "4c", 0, 0.8371, 0.25], ["Zn", "8f", 0, 0.1099, 0.0367], ["Al", "8f", 0, 0.2917, 0.5943]], "relaxed_in": "r²SCAN", "starting_structure": "a calculated one from the Alexandria database", "slab": {"atoms": 32, "thickness_A": 10.8, "surface_cell": {"a": 4.35, "b": 14.47, "gamma": 90.0}}}, "ground_state": {"method": "r²SCAN", "program": "dft", "energy_above_hull_meV_per_atom": 11, "magnetic_order": "ferromagnetic", "kind_of_order_is_decided_in_this_method": false}, "notes_on_the_results": {"notes": ["The remaining notes are on the crystal's structure and ground state.", "The magnetic order is undecided, since a rougher run with opposed spins, which are slight within the atomic spheres, ended near or below parallel spins and wasn't followed up. DFT often gives a metal weak moments that the real one lacks, so this one's may not be real."]}, "run_times": {"this_property": ["The learned potential PET-OMat, first guess at the structure, which DFT may not use (16 atoms): 9 s on 4 vCPUs (AMD EPYC).", "The learned potential PET-OMat, screening and relaxations of candidate slabs, 3 runs (at most 96 atoms): from 56 s (1 face) to 5.4 min (14 faces) on 16 vCPUs (AMD EPYC), summing to 7.4 min.", "r²SCAN relaxation in a fixed cell, 3 runs (spin-polarised, cell with vacuum): from 50 s (16 atoms, 81 k-points, 4 steps) to 3.3 min (80 atoms, 12 k-points, 5 steps) on 16 vCPUs (AMD EPYC), summing to 5.5 min.", "r²SCAN single point, 6 runs (spin-polarised): from 62 s (16 atoms, 676 k-points) to 6.0 min (80 atoms, 24 k-points, cell with vacuum) on 16 vCPUs, summing to 12 min.", "Together these used 6.7 vCPU-hours.", "These runs were for 3 cuts of its faces together."]}}